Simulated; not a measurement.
{"formula": "Sr2Bi2O5", "space_group": "P2_1/m", "property": "point defect", "of": {"defect": "Sr vacancy", "site": ["Sr", "2e", 0.1058, 0.25, 0.1495]}, "method": {"name": "r²SCAN supercell at one k-point, searched from several starting structures in PBEsol, corrected for its size, and set against HSE06's band edges", "program": "VASP 6.6.1, with our DFT code for the band edges and the permittivity, and pydefect 0.10.1 for the correction"}, "notes": ["The band edges are HSE06's, by our DFT code, 3.2 eV apart. Aligned by the mean electrostatic potential, HSE06's valence-band top lies 0.42 eV below r²SCAN's, and its conduction-band bottom 0.13 eV above r²SCAN's, whose gap is 2.66 eV with the supercell's settings. These values leave out spin–orbit coupling, which narrows the ground state's gap by 0.06 eV. Unless it is said below, a deep level stays put while those edges move, so its depth changes by that edge's shift."], "caution": "Some of these results are doubtful; see the notes after them.", "structure": {"cell": {"a": 7.433, "b": 6.186, "c": 7.666, "beta": 104.49}, "sites": [["Sr", "2e", 0.1058, 0.25, 0.1495], ["Sr", "2e", 0.1325, 0.25, 0.6579], ["Bi", "2e", 0.617, 0.25, 0.0364], ["Bi", "2e", 0.6333, 0.25, 0.5256], ["O", "2e", 0.5162, 0.25, 0.7518], ["O", "4f", 0.1719, 0.5106, 0.4091], ["O", "4f", 0.1865, 0.5106, 0.9276]], "relaxed_in": "r²SCAN", "starting_structure": "a calculated one from the Materials Project"}, "values": {"stable_charges": null, "transition_levels": null, "formation_energy_with_fermi_level_at_valence_band_top_eV": null, "formation_energy_with_fermi_level_in_mid_gap_eV": null}, "ground_state": {"method": "r²SCAN", "program": "our DFT code", "energy_above_hull_meV_per_atom": 0, "magnetic_order": "none"}, "notes_on_the_results": {"notes": ["Charges from +4 to −2 were calculated, in a supercell of 54 atoms whose images lie 9.7 Å apart. There, at one mean-value k-point, away from Γ, VASP relaxed 37 defect structures with PBEsol, and then, with r²SCAN, the best at each charge that the defect held. A relaxation stops, often at its first step in the second functional, once it is predicted to gain under 4 meV more in the first or 8 meV in the second, and that gain is counted. One that runs out of steps may have up to 50 meV left. The size correction (after Kumagai and Oba) uses a static permittivity of 8.6 to 10.5 by axis. Of two sites it is on the one that is lowest at a charge of −2, by 0.13 eV in PBEsol. Its other charges were started only there, and on another site its levels may differ.", "The defect's levels aren't settled, since at a charge of 0 the whole cell rearranged. Started from the same rearrangement, the perfect supercell gains nothing that matters in PBEsol, so the rearrangement is the defect's own, and reaches too far for this cell.", "The study goes on without counting those runs of the defect, so none of the numbers below is settled. As the Fermi level rises through the gap, the defect's charge goes from +1 to −1, then −2. (+1/−1) isn't settled: it comes out 1.29 eV above the valence-band top and 1.92 eV below the conduction-band bottom, but would move towards the trapped hole's level by as much as that one is too deep, divided by its change of charge. The crossing (+1/−2) doesn't depend on that, and lies 1.40 eV above the valence-band top. (−1/−2) lies 1.62 eV above the valence-band top and 1.59 eV below the conduction-band bottom: its hole traps itself on and around one O (one with 1 Bi and 2 Sr neighbours). That comes from the closed shell's own orbital, counted from the band edge, which avoids the self-interaction that spreads such a carrier. This level moves with that edge, so HSE06's shift is no part of its depth. In our tests a carrier that spreads this far over its neighbours came out 0.2 to 0.3 eV too deep in a cell of the usual size.", "At a charge of −2, its 6 nearest O (at first 2.51 to 2.57 Å away) move by 0.1 to 0.4 Å outwards. At a charge of +1, with one unpaired electron and 77% of the atoms' spin on five O and one Bi, one Bi atom nearby moves 3.1 Å, into the empty site, and then has 6 O at 2.13 to 2.50 Å, and two O have formed a bond of 1.48 Å. At a charge of −1 the defect has the trapped hole. 31% of its orbital is on one O, with 23% on one Bi and 28% in all on two more O, up to 4.4 Å away. The first O's bond to Bi, of 2.05 Å, lengthens by 0.03 Å, and its 2 bonds to Sr, of 2.43 to 2.48 Å, lengthen by between 0.06 and 0.09 Å. Of the atoms that hold it, one Bi and one O close from 3.17 to 2.37 Å.", "Formation energy, not settled: 3.26 eV with the Fermi level in mid-gap (2.29 eV at the valence-band top and 0.06 eV at the conduction-band bottom), under the conditions of growth that favour the defect most, with a chemical potential, counted from the element at 0 K, of −5.09 eV for Sr, in equilibrium with O₂ gas at 1000 K and 1 bar and solid SrBi₂O₄ from the Materials Project. Under the conditions that favour it least, it costs 1.56 eV more.", "At a charge of −1 the defect can capture an electron from the conduction-band bottom, which frees 1.59 eV. Its luminescence isn't settled, since its levels aren't, so these numbers are only for information. The atoms then move, by 8.0 amu^½ Å in mass-weighted distance, and give 0.99 eV to phonons, so the emission peaks at 0.60 eV. Of that relaxation, 0.24 eV is the correction for the cell's size, mostly for the ions' polarisation beyond it. The motion and its forces are only those within the cell. By the forces that set off that motion, the phonons' mean energy is 43 meV, and so the Huang–Rhys factor is 23. That makes the band 0.49 eV wide at half its height in the cold, and 0.59 eV at 300 K. The two states' parabolas cross 0.09 eV up, which is the classical barrier to capture without light. Any error in HSE06's gap passes into these energies.", "At a charge of +4, +2, +1 and 0 at least one starting structure didn't settle, or rearranged the whole cell, and is left out. At a charge of 0 or above, the vacancy's holes can bond the anions around it in many ways. So further starting structures brought those anions together, or moved one towards the empty site. The most promising new structures, if any, were also relaxed in r²SCAN, and count where it finds them clearly lower. A still lower one isn't ruled out.", "These further numbers aren't settled. Another state at a charge of 0 isn't counted, since the whole cell rearranged. If it is counted, then by r²SCAN's own states, at +4, +3, +2, +1, 0, −1 and −2, without the trapped one, the uncounted state at a charge of 0 misses being stable by 0.12 eV.", "At a charge of +1 it has in effect become Bi on Sr's site beside a vacancy of Bi. No barrier to that change was calculated, so a plain vacancy may persist, with other levels. Only the nearest neighbours are listed, so longer bonds may be left out.", "The remaining notes are on the crystal's structure and ground state.", "Without spin–orbit coupling, a wide gap in r²SCAN of an oxide of Bi is typically within about 10% of the measured edge of absorption."], "on_the_method": {"known_error": "This sort of defect wasn't checked systematically, but donors' levels deeper than 0.1 eV were 0.4 eV from measured ones on average, and anion vacancies' 0.6 eV; formation energies were 0.5 eV off for Schottky and Frenkel pairs, nearly all in halides, and a like calculation of neutral oxygen vacancies was 0.8 eV off."}}, "run_times": {"this_property": ["Our DFT code, r²SCAN single point (18 atoms, 24 k-points): 19 s on 4 vCPUs (Intel Xeon Platinum 8259CL).", "Our DFT code, HSE06 single point with band energies (18 atoms, 24 k-points, bands at 3 k-points): 1.8 min on 16 vCPUs (AMD EPYC).", "Our DFT code, r²SCAN single point with band energies (18 atoms, 75 k-points, bands at 4 k-points): 19 s on 4 vCPUs (AMD EPYC).", "Our DFT code, r²SCAN DFPT Γ-point phonons, permittivity and Born charges with their ground state (18 atoms, 48 k-points, further k-points of its own for the field's response): 92 s on 16 vCPUs (AMD EPYC).", "pydefect, finite-size charge corrections, 39 runs: 2 to 3 s each on 4 vCPUs, summing to 83 s.", "Its runs, timed or not, include those on the perfect crystal, and any on an element, but not those behind its hull of competing phases."]}}